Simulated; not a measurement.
{"formula": "LaAsO3", "space_group": "R3m", "property": "band gap", "method": {"name": "HSE06, without phonons or spin–orbit coupling, but for the values that name the coupling", "program": "dft", "known_error": "In our tests on crystals other than halides to which it gave 4 to 6 eV, HSE06 missed 14 measured band gaps by 0.4 eV on average, nearly always too narrow, and 28 edges of absorption by as much, either way."}, "notes": ["HSE06's band edges were sought on its k-mesh, at points where the ground state's bands lie at or near their edges, and where its own levels pointed to a narrower gap. So a place that symmetry doesn't fix is usually taken from those bands, and is only rough.", "Coordinates of k are in the reciprocal axes of the conventional cell."], "caution": "The crystal's structure or ground state is in some doubt; see the notes after the results.", "values": {"band_gap_eV": 5.31, "gap_type": "indirect", "valence_top_at": "near k = (0, 0.33, 1.11)", "conduction_bottom_at": "zone-boundary point k = (0.5, 0, 0.5)", "least_direct_gap_eV": 5.5, "least_direct_gap_at": "zone-boundary point k = (0.5, 0, 0.5)", "band_gap_with_spin_orbit_eV": 5.31}, "structure": {"cell": {"a": 6.46, "c": 8.37}, "sites": [["La", "3a", 0, 0, 0], ["As", "3a", 0, 0, 0.3627], ["O", "9b", 0.1987, 0.8013, 0.9142]], "relaxed_in": "r²SCAN", "starting_structure": "a calculated one from the Alexandria database"}, "ground_state": {"method": "r²SCAN", "program": "dft", "energy_above_hull_meV_per_atom": 136, "band_gap_eV": 4.4, "magnetic_order": "none"}, "notes_on_the_results": {"notes": ["Spin–orbit coupling doesn't change the gap in r²SCAN on this structure, and so is taken not to change HSE06's.", "The remaining notes are on the crystal's structure and ground state.", "The crystal lies 136 meV per atom above another structure of this formula, one from Alexandria in space group P2_1/c.", "Another structure of this formula, one from the Materials Project in space group P2_1/m, lies 132 meV per atom below the crystal."]}, "run_times": {"this_property": ["HSE06 single point with band energies (5 atoms, 54 k-points, bands at 6 k-points): 12 s on 16 vCPUs (AMD EPYC).", "r²SCAN+SOC single point with band energies (5 atoms, 108 k-points, with a search for the band edges over many further k-points): 8 s on 16 vCPUs (AMD EPYC).", "Together these used 5.3 vCPU-minutes.", "Of these, the runs added for a study of the band edges with spin–orbit coupling (methods run: r²SCAN+SOC) used 2.1 vCPU-minutes.", "A calculation may also rest on runs that weren't added for it."]}}